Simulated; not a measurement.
{"material": "amorphous Bi₆₃Pb₂₄Zn₁₃ oxide", "nominal_atomic_percent": {"Bi": 27.21, "O": 56.8, "Pb": 10.37, "Zn": 5.62}, "how_its_cells_were_made": "The learned potential PET-MAD-S 1.6 cooled 6 melts of about 102 atoms (starting temperature 4000 to 4400 K) at 88 to 97 K/ps, with its pressure corrected to DFT's, to 45% of their starting temperature, and then to 300 K in a few ps. VASP, in r²SCAN+rVV10 without spin, then relaxed each glass's atoms and volume at 0 K. Springs kept the hot anions from pairing. So fast a quench leaves more disorder than a real glass has, and the composition may really crystallise or unmix.", "cell": "Number 3 of 6. One cell's values scatter about the glass's.", "atoms_in_the_cell": {"Bi": 26, "O": 55, "Pb": 10, "Zn": 6}, "structure": {"method": "A learned potential's quench, last relaxed in r²SCAN+rVV10 by our DFT code.", "cubic_cell_side_angstrom": 12.165, "positions_angstrom": {"Bi": [[6.54, 0.02, 5.64], [4.23, 5.52, 11.9], [9.89, 12.05, 0.61], [3.62, 8.61, 10.21], [10.67, 7.8, 1.67], [0.24, 10.91, 7.79], [10.57, 0.57, 4.8], [5.75, 1.45, 9.48], [9.09, 11.71, 8.71], [3.66, 11.42, 7.87], [1.86, 2.39, 0.0], [1.37, 11.2, 11.03], [7.49, 7.87, 11.04], [2.67, 0.36, 3.32], [10.42, 2.44, 10.67], [7.74, 10.09, 2.61], [5.86, 5.53, 8.73], [2.34, 5.4, 8.07], [7.36, 3.94, 11.54], [9.42, 9.54, 5.6], [1.25, 2.66, 5.51], [10.95, 8.85, 10.44], [6.17, 6.98, 2.25], [5.07, 2.78, 1.83], [10.08, 5.67, 8.92], [0.69, 5.72, 11.14]], "O": [[2.14, 10.08, 0.57], [11.64, 7.32, 12.04], [3.79, 6.5, 9.47], [5.86, 3.73, 9.88], [3.91, 1.49, 8.42], [3.61, 9.14, 8.15], [11.12, 10.27, 0.48], [5.83, 9.19, 2.53], [4.82, 10.87, 5.8], [1.34, 3.44, 7.43], [3.31, 3.64, 0.94], [7.9, 10.72, 6.43], [6.33, 6.1, 10.98], [7.08, 4.39, 7.08], [1.03, 0.47, 8.6], [0.4, 4.05, 0.42], [0.24, 8.51, 2.56], [5.72, 8.83, 10.22], [5.71, 4.8, 1.3], [2.93, 3.66, 4.87], [9.53, 2.97, 0.35], [8.86, 4.45, 4.44], [11.38, 7.28, 9.03], [3.26, 11.01, 10.11], [8.36, 6.66, 9.36], [3.44, 10.56, 2.98], [5.67, 11.4, 8.45], [2.16, 6.35, 0.42], [6.93, 1.57, 7.77], [8.59, 3.15, 9.81], [6.71, 11.6, 3.58], [10.67, 4.95, 10.85], [10.92, 5.69, 2.24], [8.36, 9.87, 9.22], [7.79, 7.45, 1.06], [6.14, 2.27, 0.14], [4.67, 7.35, 0.78], [8.2, 8.7, 4.11], [4.19, 4.5, 7.64], [5.53, 4.91, 4.74], [8.68, 1.42, 5.18], [10.62, 11.49, 6.77], [4.68, 7.97, 5.02], [11.0, 10.88, 9.32], [12.06, 3.91, 4.53], [1.41, 2.36, 2.49], [9.84, 10.9, 4.07], [10.16, 1.37, 2.78], [3.61, 0.78, 1.47], [2.63, 6.58, 6.35], [0.83, 9.37, 10.09], [9.33, 0.47, 10.79], [2.0, 3.41, 10.31], [0.71, 11.9, 2.86], [11.61, 1.0, 0.26]], "Pb": [[10.71, 5.6, 4.54], [4.93, 3.16, 6.04], [3.63, 6.02, 4.41], [2.48, 8.07, 1.89], [8.62, 2.86, 7.39], [1.35, 4.58, 2.56], [6.51, 9.34, 8.02], [4.4, 10.84, 0.95], [8.33, 2.61, 3.27], [7.34, 5.89, 5.45]], "Zn": [[0.45, 10.33, 1.82], [10.59, 4.46, 0.81], [4.78, 9.74, 4.2], [2.07, 2.18, 8.79], [3.77, 8.13, 6.62], [11.97, 1.45, 2.15]]}}, "density": {"method": "The volume that VASP's r²SCAN+rVV10 gave after the learned potential's quench.", "known_error": "It was 4% from the measured density (root mean square) in 45 oxide glasses and dense films.", "g_per_cm3": 8.1}, "thermal_conductivity": {"method": "Calculated by the harmonic theory of Allen and Feldman, in r²SCAN+rVV10 without spin, by our plane-wave PAW DFT code. That relaxed the cell's atoms again at its volume, to 0.003 eV/Å, and found its force constants by perturbation theory, at 500 eV and Γ. They were interpolated to 4×4×4 wavevectors, with the long-ranged forces of the Born charges. A mode's diffusivity sums its couplings to the others by the heat flux, and we gave that sum's delta function a Gaussian's standard deviation of 0.67 meV, which is four spacings of the lower half of the modes. The modes have Bose–Einstein statistics, and the structure is frozen at every temperature. Anharmonicity, the long free paths of sound waves, any electrons' heat and a film's interfaces are left out.", "known_error": "It usually reads low, and it failed its check on films. For about 55 bulk oxide glasses at room temperature, it gave a median 0.8 of the measured value, and 0.65 to 1.1 for eight in ten. About a quarter of those were measured as diffusivities, which we multiplied by our own heat capacities. For 19 oxide and nitride films the median was 0.8 too, but that range was 0.5 to 1.6, and it predicted the changes between one laboratory's films no better than assuming none. In–Zn and In–Ga–Zn oxides read 0.45 to 0.75, and no oxide of Hf or Zr could be checked. Other temperatures are nearly unchecked, and the cold values can be much lower still, as Si₃N₄'s was at 100 K.", "at_300_k_w_per_m_k": 0.408, "along_x_y_and_z_at_300_k_w_per_m_k": [0.407, 0.449, 0.369], "by_temperature_w_per_m_k": {"100 K": 0.245, "150 K": 0.309, "200 K": 0.354, "250 K": 0.386, "300 K": 0.408, "400 K": 0.434, "500 K": 0.448, "600 K": 0.456}}, "dielectric_response": {"method": "Perturbation theory in r²SCAN+rVV10 by our DFT code, on a shifted 2×2×2 mesh, with the ions' part from the harmonic modes at Γ. One soft mode can dominate that part in a cell.", "known_error": "These weren't themselves checked against measurements. In 356 oxide cells both constants were a median 2% above those of a method in VASP, whose static constant erred by about 25% against measured oxides. That one was 1.6 to 1.8 times too high for five of nine films with much La or Zr, and only 0.4 to 0.6 of the four highest measured constants, those of Nb₂O₅, SrTa₂O₆, LaLuO₃ and a bismuth borate.", "electronic_dielectric_constant": 5.18, "static_dielectric_constant": 23.2, "mean_born_charges_e": {"Bi": 3.68, "O": -2.49, "Pb": 2.83, "Zn": 2.15}}, "run_times": ["r²SCAN+rVV10 relaxation, perturbation theory with a field and Allen–Feldman sums in our DFT code (97 atoms): 936 s on 16 vCPUs (AMD EPYC)."]}